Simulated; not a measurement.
{"formula": "Th2N2Te", "space_group": "I4/mmm", "property": "Seebeck coefficient against doping and temperature", "of": {"carriers": "holes"}, "method": {"name": "Boltzmann equation at a constant relaxation time, on r²SCAN's bands with spin–orbit coupling", "program": "The DFT code and BoltzTraP2 26.3.1", "known_error": "In our only tests with gaps over 1 eV in r²SCAN, on three oxides and TiCoSb, whose gaps reach 2.2 eV, it fell short of all 14 measured coefficients, typically by a third."}, "notes": ["BoltzTraP2 interpolated the bands from 192 k-points that symmetry leaves distinct, and misses further points near the edges by about 1 meV.", "Each mass is that of one parabolic band with as many holes and the same conductivity or Seebeck coefficient.", "The values without an axis are for grains of all orientations side by side.", "While one sign of carrier conducts, the coefficient depends on how the relaxation time changes with energy, and not on its length. The second set of values has scattering in proportion to the density of states, which in doped crystals missed measurements by more, nearly always falling short, and sometimes had the wrong sign.", "Doping only moves the Fermi level in the static crystal's bands, which is crude at 10²¹ per cm³. Phonon drag and polarons are left out, and whether the crystal can be so doped or so heated isn't calculated.", "The remaining notes are on the crystal's structure and ground state.", "The gap in r²SCAN is typically 20 to 30% too narrow, by our tests.", "With spin–orbit coupling a gap in r²SCAN is usually too narrow, so it needn't be nearer the real one than the gap without."], "caution": "Some of these results are doubtful; see the notes after them.", "structure": {"cell": {"a": 4.103, "c": 13.177}, "sites": [["Th", "4e", 0, 0, 0.3364], ["N", "4d", 0, 0.5, 0.25], ["Te", "2a", 0, 0, 0]], "relaxed_in": "r²SCAN", "starting_structure": "a measured one from the Crystallography Open Database"}, "values": {"net_doping_per_cm3": [1e+18, 1e+19, 1e+20, 1e+21], "seebeck_coefficient_microvolt_per_K": {"300 K": [393, 205, 80, 39], "600 K": [512, 319, 164, 76], "900 K": [602, 407, 231, 107]}, "seebeck_coefficient_with_scattering_by_density_of_states_microvolt_per_K": {"300 K": [332, 148, 19, 12], "600 K": [425, 231, 67, 19], "900 K": [491, 295, 117, 26]}, "seebeck_coefficient_by_axis_microvolt_per_K": {"a": {"300 K": [392, 204, 77, 40], "600 K": [509, 316, 161, 77], "900 K": [600, 404, 230, 109]}, "c": {"300 K": [404, 217, 95, 39], "600 K": [535, 342, 182, 70], "900 K": [620, 423, 242, 92]}}, "conductivity_over_relaxation_time_1e18_per_ohm_m_s": {"300 K": [0.068, 0.65, 5.2, 37], "600 K": [0.056, 0.55, 4.8, 36], "900 K": [0.047, 0.47, 4.3, 33]}, "conductivity_over_relaxation_time_by_axis_1e18_per_ohm_m_s": {"a": {"300 K": [0.091, 0.88, 6.8, 47], "600 K": [0.074, 0.72, 6.2, 45], "900 K": [0.061, 0.61, 5.6, 42]}, "c": {"300 K": [0.021, 0.21, 2.0, 18], "600 K": [0.02, 0.2, 1.9, 17], "900 K": [0.019, 0.19, 1.8, 15]}}, "undoped_seebeck_coefficient_microvolt_per_K": {"900 K": 614}, "undoped_seebeck_coefficient_with_scattering_by_density_of_states_microvolt_per_K": {"900 K": 936}, "undoped_seebeck_coefficient_by_axis_microvolt_per_K": {"a": {"900 K": 587}, "c": {"900 K": 814}}, "undoped_conductivity_over_relaxation_time_1e18_per_ohm_m_s": {"900 K": 0.00021}, "undoped_conductivity_over_relaxation_time_by_axis_1e18_per_ohm_m_s": {"a": {"900 K": 0.00028}, "c": {"900 K": 7.6e-05}}, "undoped_carriers_of_each_sign_per_cm3": {"900 K": 3600000000000000.0}, "fermi_level_below_the_valence_band_top_eV": {"300 K": [-0.05, 0.02, 0.14, 0.38], "600 K": [-0.17, -0.05, 0.11, 0.37], "900 K": [-0.32, -0.14, 0.06, 0.34]}, "conductivity_mass_in_electron_masses": {"300 K": [0.42, 0.43, 0.55, 0.76], "600 K": [0.5, 0.51, 0.59, 0.79], "900 K": [0.6, 0.6, 0.65, 0.85]}, "seebeck_mass_in_electron_masses": {"300 K": [0.46, 0.47, 0.6, 1.3], "600 K": [0.58, 0.59, 0.75, 1.3], "900 K": [0.77, 0.79, 0.9, 1.3]}, "highest_power_factor_over_relaxation_time_1e10_W_per_m_K2_s": {"300 K": 6.6, "600 K": 21, "900 K": 38}, "doping_at_that_power_factor_per_cm3": {"300 K": 6e+20, "600 K": 7e+20, "900 K": 8e+20}, "seebeck_coefficient_at_that_power_factor_microvolt_per_K": {"300 K": 53, "600 K": 91, "900 K": 118}, "with_a_coefficient_of_at_least_100_microvolt_per_K": {"highest_power_factor_over_relaxation_time_1e10_W_per_m_K2_s": {"300 K": 3.1, "600 K": 21}, "doping_at_that_power_factor_per_cm3": {"300 K": 3e+19, "600 K": 5e+20}, "seebeck_coefficient_at_that_power_factor_microvolt_per_K": {"300 K": 127, "600 K": 101}}, "gap_of_these_bands_eV": 1.76}, "ground_state": {"method": "r²SCAN", "program": "dft", "energy_above_hull_meV_per_atom": 0, "magnetic_order": "none"}, "notes_on_the_results": {"notes": ["The bands have a gap of 1.76 eV, against a gap of 2.04 eV without spin–orbit coupling. r²SCAN puts empty f bands too low and filled ones too high, so these results would be unreliable if the narrow f bands of Th lay near a band edge, which this calculation doesn't tell.", "Within 0.3 eV of their top, the valence bands have maxima at Γ (one valley).", "The undoped values hang on the gap, and the coefficient above all on the assumption that electrons and holes have the same relaxation time. At 900 K they hold only for a perfect crystal, since a real one's defects can outnumber so few carriers. At 900 K the coefficient can be tens of μV/K off, since the sums count no state over 18 kT from the Fermi level. At 300 and 600 K the gap is too wide for the sums to give them.", "The highest power factor is sought among the dopings of 10¹⁷ to 10²¹ per cm³ that give the coefficient the carriers' own sign, and leave the Fermi level within 0.5 eV of the gap. At 300 and 600 K its coefficient is under 100 μV/K in size, so the carriers' own conduction of heat would leave a poor thermoelectric."]}, "run_times": {"this_property": ["r²SCAN+SOC single point with band energies, 2 runs (5 atoms, 100 k-points): 15 s (bands at 41 k-points) and 16 s (bands at 48 k-points) on 4 vCPUs (AMD EPYC).", "r²SCAN+SOC single point with band energies (5 atoms, 100 k-points, bands at 139 k-points): 13 s on 16 vCPUs (AMD EPYC).", "BoltzTraP2, band interpolation and Boltzmann transport (5 atoms, 5 bands, 192 irreducible k-points): 4 s on 4 vCPUs (Intel Xeon).", "BoltzTraP2, band interpolation and search for valleys (5 atoms, 5 bands, 192 irreducible k-points): 4 s on 4 vCPUs (Intel Xeon).", "Together these used 6.1 vCPU-minutes."]}}